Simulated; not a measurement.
{"formula": "Ga2GeSe", "space_group": "I-42d", "property": "refractive index and optical absorption", "method": {"name": "r²SCAN by independent particles, moved to HSE06's gap, without excitons, local fields, phonons or spin–orbit coupling", "program": "dft", "known_error": "In our tests on 54 crystals with direct gaps over 1.2 eV, it missed the refractive index measured below the gap by 3% on average, while Abbe numbers were about a quarter too high, and absorption near the edge was often only half the measured."}, "notes": ["The onsets share the error of HSE06's gap. In our tests on 150 semiconductors to which it gave 1 to 4 eV, HSE06 missed the measured gap by 0.3 eV on average, and was up to about 1 eV too narrow in ionic ones."], "caution": "Some of these results are doubtful; see the notes after them.", "values": {"refractive_index_at_long_wavelengths": 3.35, "electronic_permittivity": 11.2, "refractive_index_at_589_nm": 4.13, "refractive_index_at_589_nm_by_polarisation": {"across c": 4.03, "along c": 4.34}, "birefringence_at_long_wavelengths": 0.074, "birefringence_at_589_nm": 0.309, "abbe_number": null, "onset_of_direct_absorption_at_1_per_μm_eV": 1.25, "onset_above_band_gap_eV": 0.05, "onset_of_direct_absorption_at_10_per_μm_eV": 2.18, "direct_absorption_at_589_nm_per_μm": 8.5, "efficiency_of_an_ideal_solar_cell_0.5_μm_thick_by_direct_absorption_percent": 30.5}, "structure": {"cell": {"a": 5.728, "c": 11.581}, "sites": [["Ga", "8d", 0.2283, 0.25, 0.125], ["Ge", "4a", 0, 0, 0], ["Se", "4b", 0, 0, 0.5]], "relaxed_in": "r²SCAN", "starting_structure": "a calculated one from the Alexandria database"}, "ground_state": {"method": "r²SCAN", "program": "dft", "energy_above_hull_meV_per_atom": 0, "magnetic_order": "none"}, "notes_on_the_results": {"notes": ["Every transition is moved up by 0.36 eV, which makes the least direct gap 1.20 eV, as in HSE06. That is also its band gap.", "The transition across r²SCAN's least direct gap, at Γ, is allowed: its Kane energy 2|p|²/m is 16 eV, as a mean over polarisations (16 across c and 15 along c). That is summed over the 3 transitions within about 0.03 eV of the lowest.", "Up to 8 eV, the mean ε₂, smoothed, has peaks of 14 at 2.7 eV and 16 at 4.6 eV.", "Light of 589 nm lies above the direct gap, so the index there is the real part of a complex one, which we haven't tested and which can change fast with the wavelength. The mean index rises by 0.5624 from 656 to 486 nm, for an Abbe number of 5.6, which doesn't count, since the crystal absorbs at or near those wavelengths.", "Sunlight (AM1.5G) offers 40.0 mA/cm² above the band gap of 1.20 eV, of which a film 500 nm thick on a mirror, with no reflection at its front, absorbs 36.7. With only the radiative loss of a perfect absorber with that gap, a film's efficiency would be 30.5%.", "Spin–orbit coupling, which is left out, narrows the band gap by 0.09 eV, and may move the onsets by as much.", "The remaining notes are on the crystal's structure and ground state.", "At its size, the gap in r²SCAN is typically 20 to 40% too narrow, by our tests, and can be under half the real one."]}, "run_times": {"this_property": ["HSE06 single point with band energies (8 atoms, 75 k-points, bands at 1 k-point): 28 s on 16 vCPUs (AMD EPYC).", "r²SCAN single point with independent-particle optics, 2 runs (8 atoms, 200 k-points): 10 s (1 k-point for the optics, 13 empty bands) and 2.2 min (36 empty bands) on 4 vCPUs (AMD EPYC).", "Together these used 17 vCPU-minutes."]}}